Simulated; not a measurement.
{"series": "Exchange of OMe in Ti(OMe)3Z with SiH4, giving the hydride and SiH3–OMe, in the gas", "what_changes": "the ligand Z, which stays", "about": "These values are gathered from the members' own records, and the series may have further members that aren't given here. A pair of members is compared in the methods that have both. The methods disagree on it if two put it in opposite orders, each by more than any stated margin, and it's otherwise too close to tell if one is within that margin. Signs are counted likewise. A percentage is null where the mean size is within the margin. Agreement between methods doesn't show that they're right.", "quantities": [{"quantity": "the reaction's enthalpy at 298 K, in kJ/mol", "methods_and_checks": ["Single points, in Gaussian bases, on PBE0-D3(BJ) structures, with shared vibrational and spin–orbit terms. CCSD(T) is in a triple-zeta basis, with MP2's correction to quadruple zeta. A member may never have been made. The check that follows covers only the members that are marked as within it. On 30 measured exchange enthalpies (nearly all the mean, per ligand, of replacing all of a centre's halides, methyls or hydrides with HF or water), ωB97M-V is off by a mean of 5 kJ/mol (11%), and passes the marks that were set beforehand."], "members": [{"member": "TiCp(OMe)3 (Z = Cp)", "ωB97M-V": 32.4, "PBE0-D3(BJ)": 43.2, "r²SCAN-D4": 52.9, "ωB97M(2)": 40.0, "CCSD(T)": 38.2}, {"member": "Ti(C5Me5)(OMe)3 (Z = C5Me5, pentamethylcyclopentadienyl)", "ωB97M-V": 39.1, "PBE0-D3(BJ)": 46.7, "r²SCAN-D4": 57.3, "ωB97M(2)": 46.4, "CCSD(T)": 44.1}, {"member": "Ti(OMe)4 (Z = OMe, methoxo)", "ωB97M-V": 55.8, "PBE0-D3(BJ)": 67.2, "r²SCAN-D4": 74.1, "ωB97M(2)": 63.2, "CCSD(T)": 62.0}], "agreement": {"margin": 4.0, "all methods": {"on_each_member's_sign": {"agree": 3, "disagree": 0}, "on_each_pair's_order": {"agree": 2, "disagree": 0, "too_close_to_tell": 1}}, "PBE0-D3(BJ) against ωB97M-V": {"on_each_member's_sign": {"agree": 3, "disagree": 0}, "on_each_pair's_order": {"agree": 2, "disagree": 0, "too_close_to_tell": 1}, "mean_difference": 9.93, "mean_absolute_difference_as_percent_of_the_mean_size": 23.4, "mean_absolute_difference_in_changes_between_members_as_percent_of_their_mean_size": 16.2}, "r²SCAN-D4 against ωB97M-V": {"on_each_member's_sign": {"agree": 3, "disagree": 0}, "on_each_pair's_order": {"agree": 3, "disagree": 0}, "mean_difference": 19.0, "mean_absolute_difference_as_percent_of_the_mean_size": 44.8, "mean_absolute_difference_in_changes_between_members_as_percent_of_their_mean_size": 9.8}, "ωB97M(2) against ωB97M-V": {"on_each_member's_sign": {"agree": 3, "disagree": 0}, "on_each_pair's_order": {"agree": 3, "disagree": 0}, "mean_difference": 7.43, "mean_absolute_difference_as_percent_of_the_mean_size": 17.5, "mean_absolute_difference_in_changes_between_members_as_percent_of_their_mean_size": 1.3}, "CCSD(T) against ωB97M-V": {"on_each_member's_sign": {"agree": 3, "disagree": 0}, "on_each_pair's_order": {"agree": 3, "disagree": 0}, "mean_difference": 5.67, "mean_absolute_difference_as_percent_of_the_mean_size": 13.4, "mean_absolute_difference_in_changes_between_members_as_percent_of_their_mean_size": 5.1}}}, {"quantity": "the saddle point's enthalpy over the separate reactants at 298 K, in kJ/mol", "methods_and_checks": ["Single points, in Gaussian bases, on PBE0-D3(BJ) structures, with shared vibrational and spin–orbit terms. CCSD(T) is in a triple-zeta basis, with MP2's correction to quadruple zeta. A member may never have been made. The check that follows covers only the members that are marked as within it. A check on 9 measured activation energies (of β-hydride elimination from alkyls of B, Al and Ga, and of the decay of SiH4, Si2H6 and GeH4) missed its marks, as only 5 gave a saddle in PBE0. With ωB97M-V added for such saddles, 9 of the same cases give one, and ωB97M-V is off by a mean of 10 kJ/mol (6.3%), and most on Si2H6, whose saddle lies under its products. Its changes between like molecules are 83% off, and too few are clear for a verdict. Any complex of the two reactants isn't calculated here. Where a Lewis acid meets a base such as NH3 or H2O, the barrier from their complex can be higher by 100 kJ/mol or more."], "members": [{"member": "TiCp(OMe)3 (Z = Cp)", "ωB97M-V": 46.0, "PBE0-D3(BJ)": 42.3, "r²SCAN-D4": 44.5, "ωB97M(2)": 43.9, "CCSD(T)": 42.5}, {"member": "Ti(OMe)4 (Z = OMe, methoxo)", "note": "In enthalpy the saddle lies below the separate products, so parting those takes more than this barrier. ", "ωB97M-V": 48.6, "PBE0-D3(BJ)": 44.0, "r²SCAN-D4": 45.5, "ωB97M(2)": 46.5, "CCSD(T)": 42.7}], "agreement": {"margin": 4.0, "all methods": {"on_each_member's_sign": {"agree": 2, "disagree": 0}, "on_each_pair's_order": {"agree": 0, "disagree": 0, "too_close_to_tell": 1}}, "PBE0-D3(BJ) against ωB97M-V": {"on_each_member's_sign": {"agree": 2, "disagree": 0}, "on_each_pair's_order": {"agree": 0, "disagree": 0, "too_close_to_tell": 1}, "mean_difference": -4.15, "mean_absolute_difference_as_percent_of_the_mean_size": 8.8, "mean_absolute_difference_in_changes_between_members_as_percent_of_their_mean_size": null}, "r²SCAN-D4 against ωB97M-V": {"on_each_member's_sign": {"agree": 2, "disagree": 0}, "on_each_pair's_order": {"agree": 0, "disagree": 0, "too_close_to_tell": 1}, "mean_difference": -2.3, "mean_absolute_difference_as_percent_of_the_mean_size": 4.9, "mean_absolute_difference_in_changes_between_members_as_percent_of_their_mean_size": null}, "ωB97M(2) against ωB97M-V": {"on_each_member's_sign": {"agree": 2, "disagree": 0}, "on_each_pair's_order": {"agree": 0, "disagree": 0, "too_close_to_tell": 1}, "mean_difference": -2.1, "mean_absolute_difference_as_percent_of_the_mean_size": 4.4, "mean_absolute_difference_in_changes_between_members_as_percent_of_their_mean_size": null}, "CCSD(T) against ωB97M-V": {"on_each_member's_sign": {"agree": 2, "disagree": 0}, "on_each_pair's_order": {"agree": 0, "disagree": 0, "too_close_to_tell": 1}, "mean_difference": -4.7, "mean_absolute_difference_as_percent_of_the_mean_size": 9.9, "mean_absolute_difference_in_changes_between_members_as_percent_of_their_mean_size": null}}}]}